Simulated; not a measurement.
{"formula": "BiGa2S4", "space_group": "P4/nnc", "property": "point defect", "of": {"defect": "O on S's site"}, "method": {"name": "HSE06 supercell at one k-point, with the atoms held where r²SCAN left them after a search in PBEsol, and corrected for its size", "program": "VASP 6.6.1, with our DFT code for the band gap and the permittivities, and pydefect 0.10.1 for the correction"}, "notes": ["Charges from +2 to −2 were calculated, in a supercell of 56 atoms whose images lie 10.7 Å apart. There, at one mean-value k-point, away from Γ, VASP relaxed 15 defect structures with PBEsol, and then, with r²SCAN, the best at each charge that the defect held. A relaxation stops, often at its first step in the second functional, once it is predicted to gain under 4 meV more in the first or 8 meV in the second, and that gain is counted. One that runs out of steps may have up to 50 meV left. The size correction (after Kumagai and Oba) uses a static permittivity of 9.1 to 17.3 by axis.", "An electron that might trap itself beside it wasn't sought. Only the nearest neighbours are listed, so longer bonds may be left out.", "The remaining notes are on the crystal's structure and ground state.", "Without spin–orbit coupling, the gap in r²SCAN of a compound of Pb, Bi or Po can be far wider than the real one, as it is in PbTe and Bi₂Te₃.", "With spin–orbit coupling a gap in r²SCAN is usually too narrow, so it needn't be nearer the real one than the gap without."], "caution": "Some of these results are doubtful; see the notes after them.", "values": {"host_band_gap_eV": 3.3, "stable_charges": null, "transition_levels": [{"charges": "+2/0", "above_valence_band_eV": 0.36, "below_conduction_band_eV": 2.94}, {"charges": "0/-2", "above_valence_band_eV": null, "below_conduction_band_eV": null}]}, "structure": {"origin_choice": 2, "cell": {"a": 7.594, "c": 12.113}, "sites": [["Bi", "4e", 0.25, 0.25, 0.1201], ["Ga", "4c", 0.25, 0.75, 0.75], ["Ga", "4d", 0.25, 0.75, 0], ["S", "16k", 0.0891, 0.5903, 0.6252]], "relaxed_in": "r²SCAN", "starting_structure": "a calculated one from the Materials Project"}, "ground_state": {"method": "r²SCAN", "program": "our DFT code", "energy_above_hull_meV_per_atom": 0, "magnetic_order": "none"}, "notes_on_the_results": {"notes": ["VASP then ran HSE06 on six of the defect's structures and on the perfect cell, with the atoms held. Those are the states that were stable in r²SCAN or might become so, and the hybrid hasn't tested any other charge. The valence-band top is the perfect cell's highest level, moved by r²SCAN's step from its k-point to the true top, and the gap of 3.3 eV is HSE06's by our DFT code. These values leave out spin–orbit coupling, which narrows the ground state's gap by 0.84 eV.", "The study in r²SCAN has these doubts. At a charge of −2, but for the move of the conduction-band bottom to HSE06's, electrons are bound hardly more deeply than in the perfect crystal, if at all, and may lie on the host. So that charge isn't counted. Whether a charge more negative than 0 is stable isn't known, since that turns on an energy that this method can't give. The hybrid ran only on its structures, so a level beside a charge of −2 isn't settled here either.", "As the Fermi level rises through the gap, the defect's charge seems to go from +2 to 0, then −2. (+2/0) lies 0.36 eV above the valence-band top and 2.94 eV below the conduction-band bottom. It takes more than one electron at once (negative U), and there the charge +1 lies 0.11 eV higher. (0/−2) isn't settled, and came out 2.87 eV above the valence-band top and 0.42 eV below the conduction-band bottom. It takes more than one electron at once (negative U), and there the charge −1 lies 0.12 eV higher.", "Counting from the valence-band top, the study from r²SCAN's energies, in the same gap, has (+2/0) at 0.38 eV; (0/−2) at 2.81 eV. Not all of that study's levels are settled.", "At a charge of 0, it has 2 Ga at 1.90 Å, where S had 2 Ga at 2.29 Å, and lies 0.7 Å off the site. At a charge of −2, it has 2 Ga at 1.87 to 2.03 Å and 1 Bi at 2.25 Å, where S had 2 Ga at 2.29 Å, and lies 0.8 Å off the site, and one Ga atom has moved 0.9 Å towards the defect's site. At a charge of +2, it has 2 Ga at 1.94 Å and 1 Bi at 2.27 Å, where S had 2 Ga at 2.29 Å, and lies 0.7 Å off the site, and one Bi atom has moved 1.2 Å away from the defect's site.", "In the study in r²SCAN, the last hole at a charge of +2 is bound hardly more deeply, if at all, than one that traps itself in the perfect crystal, which gains perhaps 0.29 eV with its self-interaction avoided. So it may belong or pass to the host, and that charge may not be stable. In such a compound of Bi, HSE06's gap may be too wide as well as too narrow, and the levels' depths err with it."], "on_the_method": {"known_error": "This sort of defect wasn't checked systematically, but donors' levels deeper than 0.1 eV were 0.3 eV from measured ones on average, and anion vacancies' 0.5 eV."}}, "run_times": {"this_property": ["Our DFT code, r²SCAN single point (28 atoms, 18 k-points): 13 s on 4 vCPUs (Intel Xeon 6975P-C).", "Our DFT code, HSE06 single point with band energies (28 atoms, 18 k-points, bands at 4 k-points): 2.9 min on 32 vCPUs (AMD EPYC).", "Our DFT code, r²SCAN single point with band energies (28 atoms, 32 k-points, bands at 4 k-points): 20 s on 4 vCPUs (Intel Xeon 6975P-C).", "Our DFT code, r²SCAN DFPT Γ-point phonons, permittivity and Born charges with their ground state (28 atoms, 18 k-points, further k-points of its own for the field's response): 98 s on 16 vCPUs (AMD EPYC).", "pydefect, finite-size charge corrections, 46 runs: 2 to 5 s each on 4 vCPUs, summing to 2.4 min.", "Its runs, timed or not, include those on the perfect crystal, and the semilocal search for the defect's structures."]}}